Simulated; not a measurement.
{"formula": "KC3O4N3", "space_group": "C2/m", "property": "electric field gradients and quadrupole couplings", "method": {"name": "r²SCAN", "program": "dft", "known_error": "In our tests on 74 crystals, 83 quadrupole couplings of various elements lay typically 10% from the measured ones, and within 25% four times in five, though small ones can be far off."}, "notes": ["The gradients are for atoms at rest. Vzz is the tensor's principal value of largest size. A coupling is the size of eQVzz/h, for the isotope's tabulated quadrupole moment Q (Stone, IAEA, INDC(NDS)-0833, 2021). A site's number counts its element's sites in the structure's order.", "The remaining notes are on the crystal's structure and ground state.", "The gap in r²SCAN is typically 20 to 30% too narrow, by our tests."], "caution": "Some of these results are doubtful; see the notes after them.", "values": {"sites": {"K": {"Vzz_1e21_V_per_m2": 1.82, "asymmetry": 0.34, "isotope": "39K", "quadrupole_coupling_size_MHz": 2.66, "highest_NQR_line_MHz": 1.36}, "C1": {"Vzz_1e21_V_per_m2": -0.8, "asymmetry": 1.0}, "C2": {"Vzz_1e21_V_per_m2": 1.96, "asymmetry": 0.08}, "O1": {"Vzz_1e21_V_per_m2": -21.7, "asymmetry": 0.82, "isotope": "17O", "quadrupole_coupling_size_MHz": 13.4, "highest_NQR_line_MHz": 3.66}, "O2": {"Vzz_1e21_V_per_m2": -20.9, "asymmetry": 0.9, "isotope": "17O", "quadrupole_coupling_size_MHz": 12.9, "highest_NQR_line_MHz": 3.48}, "N1": {"Vzz_1e21_V_per_m2": -8.35, "asymmetry": 0.0, "Vzz_axis": "at 53° to its shortest bond (to C)", "isotope": "14N", "quadrupole_coupling_size_MHz": 4.12, "highest_NQR_line_MHz": 3.09}, "N2": {"Vzz_1e21_V_per_m2": -1.96, "asymmetry": 0.74, "Vzz_axis": "at 59° to its shortest bond (to O)", "isotope": "14N", "quadrupole_coupling_size_MHz": 0.97, "highest_NQR_line_MHz": 0.907}}}, "structure": {"cell": {"a": 11.751, "b": 9.658, "c": 5.267, "beta": 112.05}, "sites": [["K", "4i", 0.1654, 0, 0.3703], ["C", "4g", 0, 0.4262, 0], ["C", "8j", 0.081, 0.3893, 0.8661], ["O", "8j", 0.0534, 0.1553, 0.8117], ["O", "8j", 0.1917, 0.2518, 0.6901], ["N", "4i", 0.3708, 0, 0.2082], ["N", "8j", 0.1105, 0.2586, 0.7871]], "relaxed_in": "r²SCAN", "starting_structure": "a measured one from the Crystallography Open Database"}, "ground_state": {"method": "r²SCAN", "program": "dft", "energy_above_hull_meV_per_atom": 700, "magnetic_order": "none"}, "notes_on_the_results": {"notes": ["By Löwdin's projections, N1's p orbital along the axis of Vzz holds 1.57 electrons, and the two across it 1.16 each on average; N2's p orbital along the axis of Vzz holds 1.13 electrons, and the two across it 1.07 each on average. These counts move charge from anions to cations, so they compare only between sites with like neighbours, and to about 0.03 electron. In our tests such counts followed large changes of a gradient, but not always those of about 10%.", "Where the asymmetry is near 1, Vzz's sign and axis say little."]}, "run_times": {"this_property": ["r²SCAN single point with electric field gradients (22 atoms, 147 k-points): 8 s on 16 vCPUs (AMD EPYC).", "r²SCAN single point (22 atoms, 147 k-points): 10 s on 16 vCPUs (AMD EPYC).", "Together these used 4.8 vCPU-minutes."]}}